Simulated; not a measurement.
{"material": "Na on CdSe(0001)", "family": "semiconductors under one contact", "design": {"semiconductor": "CdSe", "face": "(0001)", "contact": "Na"}, "name": "Na on CdSe(0001)", "semiconductor": "CdSe", "semiconductor_face": "(0001)", "contact": "Na", "contact_structure": "bcc", "contact_space_group": "Im-3m", "spin": "none, so any magnetic order is left out", "terminating_element": null, "segregated_element": null, "method": "Periodic cells of alternating semiconductor and contact, each with two interfaces and its own orientation of the contact, which takes the strain. The learned potential PET-MAD chose each cell's endings and arrangement. Our DFT code then relaxed all but the semiconductor's middle in r²SCAN (PAW, 480 eV). A barrier joins r²SCAN's Fermi level to the bulk's HSE06 band edges through the electrostatic potential in that middle, with spin–orbit coupling in the valence edge. It is the named face's, and the interface energy is the mean of that face's and the opposite one's. The interface energy is against the bulk semiconductor and the strained contact, whose strain energy is the learned potential's, at the chemical potentials given, which are in the middle of any range that is left free, and against the pure element for any added atoms. That with no reservoir has each cell at the potentials that favour it least, of those that the two crystals allow. A relaxation has settled once its forces are under 0.12 eV/Å and the next step promises under 0.03 eV, or once they are under 0.35 eV/Å and two steps have gained under 0.03 eV.", "check_against_measurements": {"summary": "The calculated electron barriers were compared with 84 published values, for cleanly laid metals and a few silicides on 16 semiconductors, and their difference between two semiconductors under one contact was 0.42 eV off (root mean square), or 0.38 eV without two partly finished cases. Diamond, SiC, GaN and ZnO were then set aside, as their barriers had been 0.6 to 1.2 eV off in separate checks of changing the contact, and on the other eleven it was 0.30 eV off, against 0.58 eV for predicting none, with barriers that were 0.16 eV too low on average, and nearly 0.4 eV on ZnS, ZnTe and CdTe. The difference between two contacts on one III–V crystal was worse than predicting none, and so was that between two nitrides or other such compounds on Si or Ge. On Ge, counting a later comparison, six of the seven contacts that were calculated under 0.35 eV measure 0.49 to 0.60. The ordered alloys, InAs, GaSb, AlSb, AlP, BP, BAs, BeTe, CdSe, the polar faces of CdS, compound contacts on any of these but Si and Ge, hole barriers, interface energies and the effect of changing the face are unchecked.", "properties": {"electron barrier": {"bar": "missed, with an error in a change of 0.42 eV, against a bar of 0.40 and 1.50 for predicting no change, once two partly finished cases are counted", "least_change_taken_as_resolved": "0.45 eV"}}, "failed": {"a barrier's change between two contacts on one III–V crystal": "an error in a change of 0.22 eV, against a bar of 0.40 and 0.17 for predicting no change", "a barrier's change between two nitrides or other such compounds on Si or Ge": "an error in a change of 0.36 eV, against a bar of 0.40 and 0.26 for predicting no change"}}, "notes": ["on this polar face the barrier is rough, as the potential's slope in the semiconductor's middle is followed in a straight line to the face", "every interface is clean and at 0 K; the search lets the outer 3 to 4 Å of each crystal mix, which for a reactive metal can take up most or all of the contact, as that may be only 11 Å thick", "the search is short and can miss the lowest arrangement, and the barriers have no image lowering or band bending", "the k-mesh is shifted to leave out the zone's centre, so states at a band's very edge aren't sampled; a negative barrier means that the Fermi level lies in the band, and its size is rough", "VASP supplied the band edges' small steps from the k-mesh to the true extrema, and the spin–orbit shift", "the search could add or remove outer atoms, so the element that meets the contact needn't be the one that usually ends this face"], "caution": "Some of these results are doubtful; see the notes after them.", "electron_barrier_eV": null, "hole_barrier_eV": null, "hse06_band_gap_eV": 1.41, "interface_energy_J_per_m2": -2.69, "interface_energy_with_no_reservoir_J_per_m2": -2.09, "values_are": "means over the cells", "cells_without_a_result": 0, "barrier_standard_error_eV": null, "barrier_standard_error_is": null, "chemical_potentials_against_the_elements_eV": {"Cd": -0.76, "Se": -0.76, "Na": 0.0}, "cells": [{"contact_face": "(110)", "contact_strains_percent": [5.0, 2.9], "area_angstrom2": 81.8, "formula": "Cd34Na24Se42", "electron_barrier_eV": null, "hole_barrier_eV": null, "interface_energy_J_per_m2": -2.69, "rough_electron_barrier_at_the_opposite_face_eV": null, "depth_of_the_deepest_atom_whose_bonding_differs_from_the_bulks_angstrom": 7.1, "k_mesh": [4, 4, 1], "largest_force_eV_per_angstrom": 0.052, "relaxation_settled": true, "thickest_mixed_layer_angstrom": 5.7, "contact_atoms": 24, "contact_atoms_over_3.6_angstrom_from_the_semiconductors": 0, "structure_from_the_learned_potential": {"lattice_angstrom": [[0.0, 7.528, 0.0], [-10.865, -3.764, 0.0], [3.624, -1.249, 34.279]], "species": ["Se", "Se", "Se", "Cd", "Na", "Na", "Na", "Na", "Na", "Cd", "Se", "Se", "Se", "Cd", "Cd", "Na", "Na", "Na", "Na", "Se", "Se", "Se", "Se", "Se", "Cd", "Cd", "Cd", "Cd", "Cd", "Se", "Se", "Se", "Se", "Se", "Cd", "Cd", "Cd", "Cd", "Cd", "Se", "Se", "Se", "Se", "Se", "Cd", "Cd", "Cd", "Cd", "Cd", "Se", "Se", "Se", "Se", "Se", "Cd", "Cd", "Cd", "Cd", "Cd", "Se", "Se", "Se", "Se", "Se", "Cd", "Cd", "Cd", "Cd", "Cd", "Se", "Se", "Se", "Se", "Se", "Cd", "Cd", "Cd", "Cd", "Na", "Na", "Na", "Cd", "Na", "Se", "Se", "Se", "Se", "Se", "Na", "Na", "Na", "Na", "Na", "Se", "Na", "Na", "Na", "Na", "Na", "Na"], "cartesian_positions_angstrom": [[-8.623, 4.005, -16.495], [-5.48, 0.158, -16.287], [-1.411, 3.03, -16.095], [-1.328, 7.528, -16.467], [-7.558, -1.007, -14.71], [-6.734, 2.43, -14.933], [-3.62, 1.232, -14.305], [-3.396, 5.144, -14.843], [-9.746, 3.932, -13.662], [-0.668, 2.847, -13.348], [-1.642, 6.862, -13.453], [-8.578, 1.308, -13.188], [-4.867, 3.489, -13.088], [-7.026, 4.521, -11.954], [-8.974, -1.084, -11.901], [-3.517, 5.37, -11.445], [-10.83, 1.64, -11.317], [-6.386, 1.393, -11.2], [-2.069, 1.225, -11.068], [-4.328, 0.012, -9.501], [-8.689, 0.034, -9.375], [-2.106, 3.804, -9.444], [-0.002, 0.046, -9.401], [-6.496, 3.758, -9.331], [-10.839, -1.233, -8.367], [-6.489, -1.232, -8.39], [-8.724, 2.6, -8.374], [-2.126, 6.3, -8.354], [-4.246, 2.535, -8.388], [-10.865, -1.255, -5.757], [-6.519, -1.255, -5.757], [-8.692, 2.509, -5.757], [-2.173, 6.273, -5.757], [-4.346, 2.509, -5.757], [-8.692, 0.0, -4.877], [-4.346, 0.0, -4.877], [-6.519, 3.764, -4.877], [0.0, 0.0, -4.877], [-2.173, 3.764, -4.877], [-8.692, 0.0, -2.212], [-4.346, 0.0, -2.212], [-6.519, 3.764, -2.212], [0.0, 0.0, -2.212], [-2.173, 3.764, -2.212], [-10.865, -1.255, -1.332], [-6.519, -1.255, -1.332], [-8.692, 2.509, -1.332], [-2.173, 6.273, -1.332], [-4.346, 2.509, -1.332], [-10.865, -1.255, 1.332], [-6.519, -1.255, 1.332], [-8.692, 2.509, 1.332], [-2.173, 6.273, 1.332], [-4.346, 2.509, 1.332], [-8.692, 0.0, 2.212], [-4.346, 0.0, 2.212], [-6.519, 3.764, 2.212], [0.0, 0.0, 2.212], [-2.173, 3.764, 2.212], [-8.692, 0.0, 4.877], [-4.346, 0.0, 4.877], [-6.519, 3.764, 4.877], [0.0, 0.0, 4.877], [-2.173, 3.764, 4.877], [-10.865, -1.255, 5.757], [-6.519, -1.255, 5.757], [-8.692, 2.509, 5.757], [-2.173, 6.273, 5.757], [-4.346, 2.509, 5.757], [-10.913, -1.23, 8.416], [-6.317, -1.149, 9.117], [-8.723, 2.53, 8.476], [-2.394, 6.368, 8.329], [-4.446, 2.253, 8.415], [-2.431, 3.85, 8.974], [-6.418, 3.892, 8.428], [-8.691, -0.046, 9.267], [-0.201, 7.438, 9.159], [-8.655, 2.856, 11.369], [-0.278, 2.628, 11.142], [-5.063, 2.323, 11.368], [-6.585, -1.289, 11.871], [-3.127, 6.605, 10.996], [-8.828, 0.149, 12.165], [-6.908, 4.019, 13.33], [-0.375, 7.458, 11.868], [-2.706, 3.862, 11.68], [-4.7, 0.015, 13.353], [-9.565, -2.283, 13.612], [-0.579, 4.946, 13.275], [-7.024, 1.367, 14.237], [-4.215, 4.755, 13.808], [-2.324, 1.486, 13.121], [-11.848, -1.112, 15.222], [-6.739, -3.074, 16.292], [-2.571, -3.548, 17.002], [-10.879, -3.224, 16.731], [-6.81, 0.242, 18.894], [-3.466, 0.737, 16.112], [-9.609, 0.051, 16.348]]}, "structure_relaxed_in_r2scan": {"lattice_angstrom": [[0.0, 7.528, 0.0], [-10.865, -3.764, 0.0], [3.457, -0.91, 34.554]], "species": ["Se", "Se", "Se", "Cd", "Na", "Na", "Na", "Na", "Na", "Cd", "Se", "Se", "Se", "Cd", "Cd", "Na", "Na", "Na", "Na", "Se", "Se", "Se", "Se", "Se", "Cd", "Cd", "Cd", "Cd", "Cd", "Se", "Se", "Se", "Se", "Se", "Cd", "Cd", "Cd", "Cd", "Cd", "Se", "Se", "Se", "Se", "Se", "Cd", "Cd", "Cd", "Cd", "Cd", "Se", "Se", "Se", "Se", "Se", "Cd", "Cd", "Cd", "Cd", "Cd", "Se", "Se", "Se", "Se", "Se", "Cd", "Cd", "Cd", "Cd", "Cd", "Se", "Se", "Se", "Se", "Se", "Cd", "Cd", "Cd", "Cd", "Na", "Na", "Na", "Cd", "Na", "Se", "Se", "Se", "Se", "Se", "Na", "Na", "Na", "Na", "Na", "Se", "Na", "Na", "Na", "Na", "Na", "Na"], "cartesian_positions_angstrom": [[-8.804, 4.108, -16.364], [-5.421, 0.169, -16.027], [-1.412, 3.066, -16.137], [-0.987, 7.671, -16.823], [-7.602, -1.038, -14.752], [-6.688, 2.544, -14.881], [-3.457, 1.338, -14.382], [-3.589, 5.397, -15.005], [-9.758, 3.855, -13.575], [-0.517, 2.681, -13.607], [-1.66, 6.881, -13.361], [-8.543, 1.335, -13.141], [-4.791, 3.515, -13.025], [-6.996, 4.562, -11.995], [-9.022, -1.067, -11.944], [-3.459, 5.444, -11.5], [-10.87, 1.601, -11.36], [-6.27, 1.413, -11.332], [-2.034, 1.273, -11.126], [-4.333, 0.01, -9.482], [-8.699, 0.003, -9.368], [-2.118, 3.794, -9.431], [-0.017, 0.024, -9.389], [-6.518, 3.747, -9.331], [-10.848, -1.248, -8.378], [-6.501, -1.245, -8.404], [-8.732, 2.565, -8.397], [-2.144, 6.297, -8.366], [-4.28, 2.537, -8.409], [-10.865, -1.255, -5.757], [-6.519, -1.255, -5.757], [-8.692, 2.509, -5.757], [-2.173, 6.273, -5.757], [-4.346, 2.509, -5.757], [-8.692, 0.0, -4.877], [-4.346, 0.0, -4.877], [-6.519, 3.764, -4.877], [0.0, 0.0, -4.877], [-2.173, 3.764, -4.877], [-8.692, 0.0, -2.212], [-4.346, 0.0, -2.212], [-6.519, 3.764, -2.212], [0.0, 0.0, -2.212], [-2.173, 3.764, -2.212], [-10.865, -1.255, -1.332], [-6.519, -1.255, -1.332], [-8.692, 2.509, -1.332], [-2.173, 6.273, -1.332], [-4.346, 2.509, -1.332], [-10.865, -1.255, 1.332], [-6.519, -1.255, 1.332], [-8.692, 2.509, 1.332], [-2.173, 6.273, 1.332], [-4.346, 2.509, 1.332], [-8.692, 0.0, 2.212], [-4.346, 0.0, 2.212], [-6.519, 3.764, 2.212], [0.0, 0.0, 2.212], [-2.173, 3.764, 2.212], [-8.692, 0.0, 4.877], [-4.346, 0.0, 4.877], [-6.519, 3.764, 4.877], [0.0, 0.0, 4.877], [-2.173, 3.764, 4.877], [-10.865, -1.255, 5.757], [-6.519, -1.255, 5.757], [-8.692, 2.509, 5.757], [-2.173, 6.273, 5.757], [-4.346, 2.509, 5.757], [-10.52, -1.34, 8.432], [-5.879, -0.443, 10.54], [-8.385, 2.419, 8.462], [-2.158, 6.33, 8.351], [-4.495, 3.107, 8.29], [-2.001, 3.735, 8.974], [-5.719, 5.424, 8.353], [-7.879, -0.207, 8.246], [0.144, 7.258, 9.136], [-8.505, 1.985, 11.522], [0.261, 2.449, 11.294], [-5.089, 2.361, 10.927], [-6.485, -1.349, 12.871], [-3.058, 6.27, 11.004], [-8.832, -0.203, 13.584], [-6.697, 3.563, 13.351], [-0.242, 7.185, 11.916], [-2.442, 3.446, 11.627], [-4.56, -0.719, 14.799], [-9.326, -2.998, 13.777], [-0.65, 4.733, 13.408], [-6.723, 1.284, 14.917], [-3.96, 4.105, 13.85], [-2.277, 1.134, 13.393], [-12.45, -0.87, 15.609], [-6.505, -2.492, 16.128], [-3.09, -2.612, 16.799], [-11.114, -2.932, 16.986], [-7.037, 0.632, 19.19], [-3.584, 1.149, 16.682], [-9.838, 0.188, 16.25]]}}], "notes_on_the_results": {"why_null": "Values of electron_barrier_eV, hole_barrier_eV, barrier_standard_error_eV, barrier_standard_error_is and rough_electron_barrier_at_the_opposite_face_eV that aren't known to be sound are left out.", "notes": ["in cell 1 the two interfaces together are rich in the semiconductor's anions, as the search could choose among a face's endings and add atoms; a real contact with fewer to draw on could have another barrier", "in cell 1 none of the contact's atoms is clear of the semiconductor's, so the Fermi level is the reacted layer's, which needn't be a metal", "in its cell the two crystals have mixed, so the interface isn't abrupt: the barrier there is that of the mixed layer found, and not of the contact's own crystal and face, and the interface energy includes the heat of that reaction, as far as this thin cell and short search let it go", "the search could add or remove atoms at the chemical potentials given, as if from a reservoir, and the interface energy includes what that gained; had the two crystals been their only source, with pure elements left over, the same cells would give −2.09 J/m², or less if those elements reacted in turn", "in cell 1 the thin contact has sheared, changed its structure or lost its order, as most atoms in its middle have left its crystal's sites, and the interface energy includes what that gained", "the calculated gap is 0.2 to 0.4 eV narrower than the measured one"]}, "run_times": ["structure search with the learned potential PET-MAD (100 atoms): 679 s on 16 vCPUs (AMD EPYC).", "r²SCAN relaxation in our DFT code (100 atoms): 612 s on 16 vCPUs (Intel Xeon).", "r²SCAN single point in our DFT code (100 atoms): 779 s on 16 vCPUs (Intel Xeon)."]}